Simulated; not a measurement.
{"formula": "ZrNi5Al2", "space_group": "I4/mmm", "property": "orbital make-up of the electronic states", "method": {"name": "r²SCAN, with Löwdin's projections of the states", "program": "our DFT code", "known_error": "In our tests on 61 crystals, our DFT code and VASP agreed within 0.05 eV on a centre and 1 point on a share nine times in ten, but another choice of orbitals often changes a share by 10 to 60% of itself, and typically moves a centre by 0.1 eV, or by 0.3 for an early metal's d and 0.7 for a metal's p."}, "notes": ["Our DFT code projects the states on free atoms' orbitals, made orthogonal by Löwdin's method, and our own script averages over energy, so counts and shares are approximate.", "A shell's centre is the mean energy of the middle 80% of its filled states, over all its element's atoms, and its marks are the means around their 10% and 90% points. Its count includes its share of the bonds, so a formally empty shell has one too.", "Energies are from the Fermi level, and states are counted down to −12 eV, or −17 for Zr 4d and Al 3p. A shell may have gaps between its marks, so its centre is a mean and needn't be a level. Weight in a distant band can pull a mark far out, and the centre too.", "Densities of states are of both spins, and are converged to about 5%, except beside narrow peaks and in dips. Those at the Fermi level are averaged over about 0.1 eV, so beside a steep edge they take in its tail.", "The rest of the states lies in shells that aren't named, such as most elements' outer s, or in no orbital, as between the atoms. Most metals' empty p shells aren't projected on, so their neighbours' counts and shares take in part of that weight."], "structure": {"cell": {"a": 3.828, "c": 13.461}, "sites": [["Zr", "2a", 0, 0, 0], ["Ni", "2b", 0, 0, 0.5], ["Ni", "8g", 0, 0.5, 0.1355], ["Al", "4e", 0, 0, 0.2521]], "relaxed_in": "r²SCAN", "starting_structure": "a calculated one from the Alexandria database"}, "values": {"filled_shells": {"Zr 4d": {"electrons_per_atom": 3.2, "centre_eV": -3.2, "lower_mark_eV": -5.0, "upper_mark_eV": -1.2}, "Ni 3d": {"electrons_per_atom": 8.9, "centre_eV": -2.33, "lower_mark_eV": -3.8, "upper_mark_eV": -1.1}, "Al 3p": {"electrons_per_atom": 2.5, "centre_eV": -4.57, "lower_mark_eV": -8.3, "upper_mark_eV": -1.3}}, "states_at_the_fermi_level_per_eV_per_atom": 0.32, "mean_states_per_eV_per_atom_in_ranges_from_the_fermi_level": {"−1.5 to 0 eV": 0.8, "−0.3 to 0 eV": 0.31, "0 to 0.3 eV": 0.33, "0 to 1.5 eV": 0.56}, "shares_at_the_fermi_level_percent": {"Ni 3d": 59, "Al 3p": 19, "Zr 4d": 9, "the rest": 13}, "states_at_the_fermi_level_per_eV_per_atom_of_its_element": {"Zr 4d": 0.23, "Ni 3d": 0.3, "Al 3p": 0.24}}, "ground_state": {"method": "r²SCAN", "program": "our DFT code", "energy_above_hull_meV_per_atom": 27, "magnetic_order": "none"}, "notes_on_the_results": {"notes": ["Within 1.5 eV of the Fermi level the density of states, per eV and atom and averaged over about 0.1 eV, is highest (2.07) at the lower end of that range. Within 1.5 eV of the Fermi level it is lowest (0.30) at −0.20 eV."]}, "run_times": {"this_property": ["Our DFT code, r²SCAN single point with density of states (8 atoms, 10×10×10 k-mesh, 18×18×18 k-mesh for the density of states): 19 s on 16 vCPUs (AMD EPYC)."]}}